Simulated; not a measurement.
{"formula": "La8Si3Te4S", "space_group": "R-3m", "property": "optical response and colour of a metal", "method": {"name": "r²SCAN+rVV10", "program": "dft", "known_error": "In our tests on 21 metals, its reflectance near 633 nm missed the measured one by 4 percentage points in the median, but by 19 to 28 in copper, TiN and AuAl₂, and in an earlier test by 38 in VN."}, "notes": ["The spectrum is that of independent particles, without local fields or spin–orbit coupling. The free electrons' damping isn't calculated, but taken as 0.1 eV. The transitions between bands are smeared by 0.1 eV, and their lifetimes, which would smooth peaks and dips, are left out.", "A reflectance is a flat surface's at normal incidence, and the colour is that of its mirror reflection in daylight. They and ε are means over polarisations. The film is free-standing and has that mean ε, and the sunlight is AM1.5G. The sphere is far smaller than the wavelength, and a value for a range is a mean over photon energy. The dip is the lowest clear local minimum from 390 to 750 nm, and its place is only rough.", "r²SCAN+rVV10 misplaces the f levels of La, so the transitions from or to them are unreliable.", "The lowest plasmon is taken as the first energy at which ε₁ rises through zero with an ε₂ under 2, or under 5 if that zero is sharp. The strongest peak of energy loss can lie far higher."], "structure": {"cell": {"a": 8.853, "c": 22.343}, "sites": [["La", "6c", 0, 0, 0.2419], ["La", "18h", 0.1653, 0.8347, 0.0927], ["Si", "9d", 0.5, 0, 0.5], ["Te", "3a", 0, 0, 0], ["Te", "9e", 0.5, 0, 0], ["S", "3b", 0, 0, 0.5]], "relaxed_in": "r²SCAN+rVV10", "starting_structure": "a calculated one from the Alexandria database"}, "values": {"unscreened_plasma_energy_of_free_electrons_eV": 2.89, "least_unscreened_plasma_energy_over_polarisations_eV": 2.69, "polarisation_of_plasmon_and_onset": "none, as they are those of the mean ε", "lowest_plasmon_eV": 0.78, "interband_onset_eV": null, "width_of_clear_window_above_plasmon_eV": 0.0, "reflectance_percent": {"450 nm": 32, "550 nm": 29, "633 nm": 30, "650 nm": 30}, "permittivity_at_633_nm": {"ε1": 5.9, "ε2": 7.0}, "dip_in_reflectance": {"wavelength_nm": 560, "reflectance_percent": 29}, "interband_ε2": {"0.5 eV": 2.0, "0.75 eV": 1.4, "1 eV": 4.7, "1.25 eV": 9.2, "1.5 eV": 9.3, "2 eV": 7.0, "3 eV": 8.4, "5 eV": 8.3}, "colour_CIELAB": {"L*": 62, "a*": 0, "b*": -3, "C*": 3}, "sunlight_absorbed_by_an_opaque_piece_percent": 66, "daylight_through_a_10_nm_film_percent": 50, "width_of_hyperbolic_range_eV": 0.0, "absorption_of_a_small_sphere_in_water_um2_per_um3": {"400 to 700 nm": 13, "700 to 1350 nm": 7.0}, "mean_interband_ε2_from_800_to_2500_nm": 5.4}, "ground_state": {"method": "r²SCAN+rVV10", "program": "dft", "energy_above_hull_meV_per_atom": 9, "magnetic_order": "none"}, "notes_on_the_results": {"notes": ["The free electrons' plasma energy is 2.89 eV (3.0 across c and 2.7 along c). With the transitions between bands, the lowest plasmon lies at 0.78 eV, where the mean ε₁ rises through zero and ε₂, with the free electrons' part, is 3.3. With such a loss a zero counts only if its width is under a fifth of its energy, and this one's width is 0.14 eV, which depends on the assumed damping. By axis, the lowest plasmons are: none under 8 eV (a zero at 0.80 eV is too damped) across c and 0.74 eV along c.", "Up to 8 eV, the mean ε₂ of the transitions between bands has local peaks of 9.3 at 1.4 eV, 8.4 at 3.0 eV and 9.9 at 4.6 eV. It is already over 1 at 0.3 eV, the lowest energy that is looked at, so no onset is given. It is over 1 at the plasmon, so no clear window, in which it would stay under 1, opens there.", "At 633 nm, depending on the polarisation, it reflects 28% across c and 34% along c, a contrast of 6 points.", "Between 0.5 and 5 eV, a small sphere of it in water absorbs with its most prominent peak at 0.72 eV, where its cross-section for each volume is 18 μm² per μm³ and ε is −4.3 + 3.9i for the polarisation that absorbs most. By 5 eV that cross-section has risen further, to 46. The sphere's plasmon needs ε₁ near −3.5 and a small ε₂.", "From 5.86 eV to 6.40 eV, ε₁ is negative for one polarisation and positive for another, and that is the widest of several such stretches. But to count as hyperbolic it has to be larger in size than ε₂ in both, and no such range is 0.05 eV wide. Within that stretch it comes nearest at 6.08 eV, where ε is −0.92 + 7.5i across c and 0.79 + 6.6i along c."]}, "run_times": {"this_property": ["r²SCAN+rVV10 single point with independent-particle optics (16 atoms, 5×5×5 k-mesh, 318 bands, k·p interpolation between the k-points): 54 s on 16 vCPUs (Intel Xeon)."]}}